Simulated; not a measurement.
{"formula": "In2O3", "space_group": "Ia-3", "property": "the elastic constants, and the bulk, shear and Young's moduli", "method": {"name": "small strains, starting from the crystal as relaxed in optB88-vdW", "program": "VASP 6.6.1", "run_in": "optB88-vdW", "as_run": ["VASP strained the relaxed crystal, in optB88-vdW."], "in_general": "The cell is strained slightly along each independent direction, its atoms are relaxed, and the elastic constants are read from the stresses, in the ground state's own method and magnetic order. The moduli are Hill's means for a dense polycrystal at 0 K. They say how a perfect crystal gives at first, and nothing of when it yields or breaks. Our DFT code, VASP or ABINIT gives the forces and stresses, and our own scripts fit the constants to them. Outside our DFT code they also relax the atoms, and they correct VASP's stress for its cutoff."}, "notes": ["VASP strained the relaxed crystal, in optB88-vdW."], "structure": {"cell": {"a": 10.248}, "sites": [["In", "8a", 0, 0, 0], ["In", "24d", 0.2833, 0, 0.25], ["O", "48e", 0.0955, 0.1401, 0.632]], "relaxed_in": "optB88-vdW", "starting_structure": "a measured one from the Crystallography Open Database"}, "values": {"bulk_modulus_in_GPa": 150, "shear_modulus_in_GPa": 58, "Young's_modulus_in_GPa": 153}, "notes_on_the_results": {"notes": ["Elastic constants in GPa (atoms relaxed under strains of about 1%): C₁₁ = 226, C₁₂ = 111, C₄₄ = 57.5.", "A polycrystal, by Hill's mean: bulk modulus 150 GPa, shear modulus 57.5 GPa, Young's modulus 153 GPa, Poisson's ratio 0.33."]}, "run_times": {"this_calculation": ["The learned potential PET-OMat, finite-difference Hessian to precondition DFT's relaxation, 3 runs (40 atoms): 10 to 12 s each on 4 vCPUs (Intel Xeon), summing to 34 s.", "VASP, optB88-vdW relaxation in a fixed cell for the elastic constants, 3 runs (40 atoms, 5×5×5 k-mesh): from 9.1 min (2 steps) to 73 min (6 steps) on 32 vCPUs, summing to 2.3 h.", "Together these used 75 vCPU-hours."]}}